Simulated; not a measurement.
{"subject": "A step of wet etching: the Si–O bond of Si(OH)₂F–OH, attacked in water by HO₂⁻, keeping its O–O bond, with 3 further water molecules", "context": "The molecule can be a dissolved product of etching. The etchant is met in the SC-1 clean. Clusters and etchants are crossed systematically, so this needn't be a workable etch, and one step's rate isn't a film's etch rate.", "cluster_smiles": "O[Si:1](O)(F)[OH:2]", "etchant_smiles": "[O-:3]O", "numbered_atoms": "1 is the centre, 2 leaves it, and 3 or an atom like it attacks. Protons on N, O, S and halogens are free to move, so the names are of the starting forms.", "total_charge": -1, "method": {"search": "A learned potential (OrbMol-v2), with a correction for the solvent that we fitted to DFT, searched at random for the complexes, intermediates and saddles, with protons passing directly or by way of the other molecules. It kept only paths on which the named etchant breaks the named bond, though a water may bind the centre too, and which leave the cluster's other bonds whole. So an attack by another of the molecules, on another bond or on a capping group may be faster. Most of that search ran on a quicker network that we taught to copy the potential, which then refined the lowest. All structures are closed shells, so no path by way of radicals, or of the solid's own electrons and holes, was searched.", "structures_and_vibrations": "B3LYP-D4 in PySCF, in a C-PCM continuum of water with SMD's radii (but at least 2 Å for metals), then converged the lowest candidates, followed each saddle downhill to both its ends by relaxations in short steps, and gave the vibrations, by differences of its forces. Its basis is def2-SVP on H to F, and def2-TZVP on heavier atoms without the main groups' f functions, with diffuse functions on N, chalcogens and halogens. Every structure, vibration and energy here is from DFT or beyond. ", "energies": "Final energies are single points by PySCF, in the def2-TZVPD basis with density fitting, in SMD's continuum of water at 25 °C, with SMD18's radii for Br and I and at least 2 Å for each metal. Elements past Kr have def2's scalar-relativistic core potentials, and there is no other relativity, no spin–orbit coupling and no counterpoise correction. The second continuum is C-PCM, with 1.2 times the van der Waals radii (1.32 Å for H, and at least 2.4 Å for metals) and no surface tensions. The values in a vacuum are on the same structures. There most ions with two or more negative charges don't bind their last electrons, which only the basis holds in. CCSD(T) is a composite estimate of its basis limit in a vacuum, with ωB97M-V's solvation energy added: Hartree–Fock in quadruple zeta, MP2's correlation extrapolated from triple and quadruple zeta (both by PySCF), and Psi4's DLPNO-CCSD(T) less its local MP2 in triple zeta, with its normal cut-offs, but for a tight one on pairs and looser ones on triples. The bases are jun-cc-pV(n+d)Z for H, B to F and Al to Cl, cc-pwCVnZ for the d block, and aug-cc-pwCVnZ less its highest diffuse shell for the heavier p block, with core potentials from Cu on. The d block's outer cores and the heavier p block's d shells are correlated, and other cores are frozen. On 14 small reactions of ours, the local approximation was 0.014 eV (0.6% of their mean size) from canonical CCSD(T) on average, and at most 0.04 eV (3%), and bound every complex a little too weakly.", "charges_and_bond_orders": "Charges, Wiberg's bond orders (both in intrinsic atomic orbitals) and frontier levels are ωB97M-V's in SMD. Atoms are numbered by their lines in that point's own structure, and angles are in degrees.", "free_energies": "A free energy adds to each method's energy the zero-point and thermal terms of a rigid rotor and harmonic oscillator, with Grimme's free-rotor entropy for soft modes, at 1 mol/L. Each state is the lowest arrangement that was found for it, with no symmetry number or entropy of conformers, so values are for one bond. Changes of conformer and of hydrogen bonds, the moves of protons away from an intermediate's centre or within the reactants' and products' complexes, and a metal's uptake of water are all taken to be fast.", "barriers_and_rates": "The barrier is the largest rise in free energy along the path, from the separate reactants, their complex, or any intermediate that is reached before that rise's top. B3LYP-D4, with estimated thermal terms, judges which minima off the path are so reached. But where such a minimum seemed deep enough to raise the barrier, and its way in lay within about 30 kJ/mol of that top, ωB97M-V at 25 °C settles it for all methods. Every method's barrier is along the path that is lowest by ωB97M-V, which needn't be its own lowest. Rates are Eyring's, with no tunnelling or recrossing. The continuum is that of pure water at 25 °C at every temperature, which is a rough stand-in for a hot or concentrated bath, and its own entropy is counted in the energy. Bringing molecules together costs a gas's entropy here, so a barrier from the separate reactants probably grows too fast with temperature, by roughly 15 kJ/mol in 100 K, and these rates give no reliable activation energy."}, "known_errors": "These calculations missed their check against measurements, in every method. On 31 measured rates of molecules in water, ωB97M-V's barriers are 13 kJ/mol (17%) off on average, which is over a hundredfold in rate. It orders 49 of 53 clearly different pairs of molecules' rates rightly, but its differences are about as far off as the measured ones are large. Against 19 etch rates of Si, Ge and their compounds, each taken as one site's barrier, it's 27 kJ/mol (30%) off, and orders only 16 of 21 clear pairs rightly, so it doesn't predict selectivities. Its 22 activation energies are 30 kJ/mol (51%) too low on average. No molecule tested an oxidation, fluoride's attack on Si, or any bond of Si or Ge but Si–O, and nothing tested HfO₂, ZrO₂, a low-k film or any III–V compound but AlN. For Si–O bonds, ωB97M-V's barriers are 13 kJ/mol (19%) too high on average for four methylsiloxanes with H₃O⁺ and OH⁻, but 30 (30%) too low against six etch rates of silica. In our own tests, three new searches in place of the one, with an earlier and less thorough way of following them up, moved 102 barriers by 4 kJ/mol (6%) on average, 13 of them by over 10, and by at most 26. Converging and vibrating the structures again in a triple-zeta basis on every atom moved 21 smaller cases' barriers by 1.2 kJ/mol (1.4%) on average, and by at most 4. The forces leave out the grid's response. Adding it, on a finer grid, moved 34 structures' free energies by 0.3 kJ/mol on average (0.4% of a typical barrier), and by at most 3.", "separate_reactants": {"about": "The zero of every level is the cluster alone at 1 mol/L, and the etchant together with its waters at 1 mol/L, each in the continuum. The etchant's waters are arranged as in a further search, for forms with fewer hydrogen bonds, whose softer vibrations lower the free energy. ", "cluster": {"centre": "Si2", "centre's_charge": 2.03, "centre's_neighbours": [{"atoms": "Si2–O4", "group": "OH, which leaves", "length_ang": 1.617, "bond_order": 0.77, "charge": -0.91, "hydrogen_bonds_accepted": 0}, {"atoms": "Si2–O1", "group": "OH", "length_ang": 1.621, "bond_order": 0.77, "charge": -0.91, "hydrogen_bonds_accepted": 0, "angle_from_the_leaving_atom": 104}, {"atoms": "Si2–O3", "group": "OH", "length_ang": 1.624, "bond_order": 0.77, "charge": -0.92, "hydrogen_bonds_accepted": 0, "angle_from_the_leaving_atom": 110}, {"atoms": "Si2–F5", "group": "F", "length_ang": 1.612, "bond_order": 0.62, "charge": -0.59, "hydrogen_bonds_accepted": 0, "angle_from_the_leaving_atom": 111}], "highest_filled_eV": -11.903, "lowest_empty_eV": 0.567}, "etchant_with_its_waters": {"molecules": "HO₂⁻ + 3 H₂O", "highest_filled_eV": -8.871, "imaginary_modes_counted_as_real_per_cm": ["54i"]}}, "mechanism": "associative: the centre takes a new group, and the bond breaks afterwards", "lowest_path_found": [{"point": "the reactants' complex", "molecules": "SiH₂O₃F⁻ + H₂O₂ + 3 H₂O", "free_energy_at_25_C_kJ_per_mol": {"ωB97M-V": -5.7, "PBE0-D3(BJ)": -11.2, "r²SCAN-D4": -12.9, "LC-ωPBE-D3(BJ)": -1.1, "CCSD(T)": -3.4, "ωB97M-V in C-PCM": -13.8}, "energy_without_thermal_terms_by_ωB97M-V_kJ_per_mol": -91.2, "centre": "Si2", "centre's_charge": 1.93, "centre's_neighbours": [{"atoms": "Si2–O5", "group": "OH, which leaves", "length_ang": 1.646, "bond_order": 0.73, "charge": -0.95, "hydrogen_bonds_accepted": 0}, {"atoms": "Si2–O1", "group": "O", "length_ang": 1.582, "bond_order": 0.97, "charge": -1.09, "hydrogen_bonds_accepted": 2, "angle_from_the_leaving_atom": 115}, {"atoms": "Si2–O3", "group": "OH", "length_ang": 1.651, "bond_order": 0.72, "charge": -0.95, "hydrogen_bonds_accepted": 0, "angle_from_the_leaving_atom": 111}, {"atoms": "Si2–F4", "group": "F", "length_ang": 1.628, "bond_order": 0.58, "charge": -0.61, "hydrogen_bonds_accepted": 0, "angle_from_the_leaving_atom": 101}]}, {"point": "saddle 1", "what": "Between the two ends of its descents, Si2–O6 forms.", "unstable_mode_per_cm": "45i", "that_mode_mostly_changes": ["Si2–O6"], "free_energy_at_25_C_kJ_per_mol": {"ωB97M-V": 23.1, "PBE0-D3(BJ)": 23.5, "r²SCAN-D4": 15.1, "LC-ωPBE-D3(BJ)": 30.9, "CCSD(T)": 26.8, "ωB97M-V in C-PCM": 13.2}, "energy_without_thermal_terms_by_ωB97M-V_kJ_per_mol": -63.5, "centre": "Si2", "centre's_charge": 1.94, "centre's_neighbours": [{"atoms": "Si2–O5", "group": "OH, which leaves", "length_ang": 1.639, "bond_order": 0.76, "charge": -0.94, "hydrogen_bonds_accepted": 0}, {"atoms": "Si2–O1", "group": "OH", "length_ang": 1.64, "bond_order": 0.75, "charge": -0.93, "hydrogen_bonds_accepted": 0, "angle_from_the_leaving_atom": 119}, {"atoms": "Si2–O3", "group": "OH", "length_ang": 1.641, "bond_order": 0.75, "charge": -0.93, "hydrogen_bonds_accepted": 0, "angle_from_the_leaving_atom": 119}, {"atoms": "Si2–F4", "group": "F", "length_ang": 1.645, "bond_order": 0.55, "charge": -0.63, "hydrogen_bonds_accepted": 0, "angle_from_the_leaving_atom": 98}, {"atoms": "Si2–O6", "group": "O(O)", "length_ang": 2.422, "bond_order": 0.19, "charge": -0.55, "hydrogen_bonds_accepted": 2, "angle_from_the_leaving_atom": 80}]}, {"point": "intermediate 1", "what": "an adduct", "molecules": "SiH₄O₅F⁻ + 3 H₂O", "free_energy_at_25_C_kJ_per_mol": {"ωB97M-V": -8.3, "PBE0-D3(BJ)": -3.4, "r²SCAN-D4": -9.7, "LC-ωPBE-D3(BJ)": -1.5, "CCSD(T)": -7.5, "ωB97M-V in C-PCM": -14.1}, "energy_without_thermal_terms_by_ωB97M-V_kJ_per_mol": -94.7, "centre": "Si2", "centre's_charge": 1.9, "centre's_neighbours": [{"atoms": "Si2–O5", "group": "OH, which leaves", "length_ang": 1.68, "bond_order": 0.69, "charge": -0.94, "hydrogen_bonds_accepted": 0}, {"atoms": "Si2–O1", "group": "OH", "length_ang": 1.67, "bond_order": 0.71, "charge": -0.95, "hydrogen_bonds_accepted": 0, "angle_from_the_leaving_atom": 117}, {"atoms": "Si2–O3", "group": "OH", "length_ang": 1.684, "bond_order": 0.68, "charge": -0.93, "hydrogen_bonds_accepted": 0, "angle_from_the_leaving_atom": 123}, {"atoms": "Si2–F4", "group": "F", "length_ang": 1.7, "bond_order": 0.49, "charge": -0.66, "hydrogen_bonds_accepted": 0, "angle_from_the_leaving_atom": 90}, {"atoms": "Si2–O6", "group": "O(O)", "length_ang": 1.852, "bond_order": 0.47, "charge": -0.56, "hydrogen_bonds_accepted": 1, "angle_from_the_leaving_atom": 92}]}, {"point": "saddle 2", "what": "Between the two ends of its descents, Si2–O5 breaks and H13 moves from O7 to O5.", "unstable_mode_per_cm": "186i", "that_mode_mostly_changes": ["Si2–O5"], "free_energy_at_25_C_kJ_per_mol": {"ωB97M-V": 49.8, "PBE0-D3(BJ)": 49.7, "r²SCAN-D4": 41.7, "LC-ωPBE-D3(BJ)": 56.0, "CCSD(T)": 54.8, "ωB97M-V in C-PCM": 41.9}, "energy_without_thermal_terms_by_ωB97M-V_kJ_per_mol": -29.0, "centre": "Si2", "centre's_charge": 1.93, "centre's_neighbours": [{"atoms": "Si2–O5", "group": "OH₂, which leaves", "length_ang": 2.258, "bond_order": 0.23, "charge": -0.79, "hydrogen_bonds_accepted": 0}, {"atoms": "Si2–O1", "group": "OH", "length_ang": 1.649, "bond_order": 0.73, "charge": -0.92, "hydrogen_bonds_accepted": 0, "angle_from_the_leaving_atom": 82}, {"atoms": "Si2–O3", "group": "OH", "length_ang": 1.636, "bond_order": 0.76, "charge": -0.94, "hydrogen_bonds_accepted": 0, "angle_from_the_leaving_atom": 87}, {"atoms": "Si2–F4", "group": "F", "length_ang": 1.646, "bond_order": 0.55, "charge": -0.62, "hydrogen_bonds_accepted": 0, "angle_from_the_leaving_atom": 175}, {"atoms": "Si2–O6", "group": "O(O)", "length_ang": 1.674, "bond_order": 0.72, "charge": -0.61, "hydrogen_bonds_accepted": 0, "angle_from_the_leaving_atom": 85}], "other_changing_bonds": [{"atoms": "O5–H13", "length_ang": 1.028, "bond_order": 0.65}, {"atoms": "O7–H13", "length_ang": 1.506, "bond_order": 0.2}]}, {"point": "the products' complex", "molecules": "SiH₂O₄F⁻ + 4 H₂O", "free_energy_at_25_C_kJ_per_mol": {"ωB97M-V": 9.1, "PBE0-D3(BJ)": 6.8, "r²SCAN-D4": 3.1, "LC-ωPBE-D3(BJ)": 15.4, "CCSD(T)": 9.7, "ωB97M-V in C-PCM": 3.0}, "energy_without_thermal_terms_by_ωB97M-V_kJ_per_mol": -66.4, "centre": "Si2", "centre's_charge": 1.93, "centre's_neighbours": [{"atoms": "Si2–O5", "group": "OH₂, which leaves", "length_ang": 3.531, "bond_order": 0, "charge": -0.8, "hydrogen_bonds_accepted": 1}, {"atoms": "Si2–O1", "group": "O", "length_ang": 1.57, "bond_order": 1.0, "charge": -1.1, "hydrogen_bonds_accepted": 2}, {"atoms": "Si2–O3", "group": "OH", "length_ang": 1.636, "bond_order": 0.75, "charge": -0.94, "hydrogen_bonds_accepted": 0}, {"atoms": "Si2–F4", "group": "F", "length_ang": 1.623, "bond_order": 0.6, "charge": -0.6, "hydrogen_bonds_accepted": 0}, {"atoms": "Si2–O6", "group": "O(O)", "length_ang": 1.686, "bond_order": 0.63, "charge": -0.59, "hydrogen_bonds_accepted": 0}]}], "barrier": {"at_25_C_kJ_per_mol": {"ωB97M-V": 58.0, "PBE0-D3(BJ)": 60.9, "r²SCAN-D4": 54.6, "LC-ωPBE-D3(BJ)": 57.5, "CCSD(T)": 62.3, "ωB97M-V in C-PCM": 56.0}, "range_over_the_methods_kJ_per_mol": 7.7, "that_range_as_percent_of_ωB97M-V's_barrier": 13, "by_ωB97M-V_it_runs": "from intermediate 1 to saddle 2", "its_parts_by_ωB97M-V_kJ_per_mol": {"energy_in_a_vacuum": 25.6, "the_continuum": 40.1, "zero_point_energy": -7.4, "thermal_enthalpy": -0.4, "minus_T_times_entropy": 0.1}, "the_same_rise_by_the_structures'_B3LYP-D4_kJ_per_mol": 48.5}, "rates": [{"celsius": 25, "barrier_by_ωB97M-V_kJ_per_mol": 58.0, "log10_of_the_rate_per_second_with_1_mol_per_L_of_etchant": {"ωB97M-V": 2.6, "PBE0-D3(BJ)": 2.1, "r²SCAN-D4": 3.2, "LC-ωPBE-D3(BJ)": 2.7, "CCSD(T)": 1.9, "ωB97M-V in C-PCM": 3.0}, "log10_of_the_dilute_rate_constant_from_the_separate_reactants_by_ωB97M-V_L_per_mol_s": 4.1}, {"celsius": 80, "barrier_by_ωB97M-V_kJ_per_mol": 62.1, "log10_of_the_rate_per_second_with_1_mol_per_L_of_etchant": {"ωB97M-V": 3.7, "PBE0-D3(BJ)": 3.7, "r²SCAN-D4": 4.8, "LC-ωPBE-D3(BJ)": 2.8, "CCSD(T)": 2.9, "ωB97M-V in C-PCM": 4.5}}], "net_reaction": {"about": "That bond's reaction with the neutral reagent, between separate molecules in the continuum with no explicit water, each at 1 mol/L but for water, which is pure. Against eight measured equilibria, ωB97M-V's net reactions are 28 kJ/mol (109%) too favourable for the four in which HF replaces a borate's OH, and 6 (47%) off on average for the rest.", "smiles": "OO + O[Si](O)(O)F >> O + OO[Si](O)(O)F", "free_energy_at_25_C_kJ_per_mol": {"ωB97M-V": 30.2, "PBE0-D3(BJ)": 31.6, "r²SCAN-D4": 27.7, "LC-ωPBE-D3(BJ)": 32.9, "CCSD(T)": 29.1, "ωB97M-V in C-PCM": 29.5}, "energy_without_thermal_terms_by_ωB97M-V_kJ_per_mol": 16.8}, "other_saddles_or_held_points": {"about": "These are the structures' own B3LYP-D4 energies, with no thermal terms, above the reactants' complex. None is on the paths above.", "list": [{"between": ["intermediate 1", "an adduct"], "is_a_saddle": true, "energy_kJ_per_mol": 84.3, "changing_bonds_ang": ["O–H 1.06", "O–H 1.20", "O–H 1.43", "O–H 1.23"]}, {"between": ["the products' complex", "an adduct"], "is_a_saddle": true, "energy_kJ_per_mol": 85.5, "changing_bonds_ang": ["Si–O 2.23"]}]}, "starts_in_the_search": 9392, "series": ["Si–OH, with OH or F on the centre, in which what changes is the number of F groups on the centre", "Si(OH)₂F–OH with each etchant"], "structures_ang": {"the separate cluster": ["O -1.087 -1.129 0.441", "Si -0.142 0.113 -0.001", "O 1.451 -0.195 -0.054", "O -0.678 0.520 -1.471", "F -0.366 1.325 1.038", "H -0.945 -1.585 1.284", "H 1.980 -0.239 0.757", "H -0.212 1.190 -1.994"], "the reactants' complex": ["O -1.416 0.654 -0.911", "Si -0.276 1.730 -1.124", "O 0.906 1.210 -2.152", "F -0.809 3.092 -1.840", "O 0.385 2.331 0.258", "O -0.789 -1.717 -1.735", "O 0.638 -1.545 -1.900", "O 0.568 0.238 2.046", "O 1.518 -1.895 0.598", "O -2.049 -0.073 1.532", "H -1.085 -0.789 -1.426", "H 0.947 0.227 -2.203", "H 0.543 1.664 0.967", "H 0.993 -1.702 -0.977", "H -0.413 0.062 2.028", "H 0.812 0.339 2.979", "H 2.486 -1.907 0.647", "H 1.239 -1.126 1.155", "H -2.336 -0.997 1.479", "H -1.861 0.202 0.579"], "saddle 1": ["O -1.880 1.294 1.430", "Si -1.442 -0.283 1.330", "O -0.045 -0.725 2.071", "F -2.463 -0.855 2.487", "O -1.997 -1.181 0.077", "O 0.030 0.512 -0.421", "O -0.272 -0.208 -1.653", "O 1.881 -1.939 -1.677", "O 2.276 -0.315 0.516", "O -0.798 2.956 -0.560", "H -1.553 1.932 0.758", "H 0.811 -0.584 1.618", "H -1.507 -1.002 -0.763", "H 0.471 -0.861 -1.726", "H 1.631 -2.833 -1.397", "H 2.241 -1.509 -0.868", "H 1.494 0.144 0.062", "H 2.945 0.366 0.679", "H -0.403 2.033 -0.669", "H -1.421 3.058 -1.295"], "intermediate 1": ["O 0.424 2.004 -0.286", "Si 0.830 1.156 -1.667", "O -0.380 0.624 -2.710", "F 0.918 2.601 -2.558", "O 2.462 0.880 -1.956", "O 0.641 -0.499 -0.858", "O 1.666 -0.815 0.119", "O -2.016 -0.876 2.343", "O -1.647 -1.739 -0.200", "O 0.309 0.479 2.076", "H 0.311 1.484 0.534", "H -0.688 -0.280 -2.551", "H 2.794 0.111 -1.470", "H 1.287 -0.427 0.949", "H -2.795 -0.300 2.351", "H -1.965 -1.233 1.418", "H -1.485 -2.690 -0.290", "H -0.785 -1.302 -0.443", "H 0.669 0.795 2.917", "H -0.551 0.027 2.283"], "saddle 2": ["O -1.194 2.511 0.208", "Si 0.048 1.610 -0.394", "O 1.494 1.624 0.370", "F 0.430 2.661 -1.602", "O -0.658 0.162 1.190", "O -0.277 0.363 -1.463", "O -0.760 -0.938 -0.999", "O 1.480 -2.244 -0.449", "O 1.966 -0.696 1.715", "O -3.362 -0.624 -1.513", "H 0.091 -0.190 1.707", "H 1.748 0.852 0.930", "H -0.824 -0.532 0.450", "H -1.623 2.120 0.984", "H 0.635 -1.772 -0.724", "H 2.099 -2.113 -1.184", "H 2.743 -0.925 2.245", "H 1.925 -1.342 0.960", "H -3.571 0.232 -1.110", "H -2.389 -0.760 -1.322"], "the products' complex": ["O -0.348 -0.859 1.803", "Si -0.707 0.604 1.359", "O -1.910 0.811 0.270", "F -1.193 1.556 2.579", "O -0.018 -2.420 -0.329", "O 0.721 1.290 0.782", "O 0.508 2.609 0.203", "O 1.986 -1.390 2.990", "O -1.113 -0.562 -1.963", "O 0.271 1.797 -2.341", "H -0.111 -1.875 0.509", "H -1.782 0.335 -0.585", "H 0.937 -2.538 -0.449", "H 0.442 2.376 -0.768", "H 1.120 -1.168 2.543", "H 2.639 -0.831 2.545", "H -1.707 -0.944 -2.625", "H -0.687 -1.326 -1.488", "H -0.176 0.918 -2.283", "H 1.129 1.618 -2.754"]}, "run_times": ["search by a learned potential (OrbMol-v2) plus a model of solvation, 2 runs (12 to 20 atoms): 329 to 1,524 s each on 16 vCPUs (AMD EPYC).", "convergence of saddles, with the descents to their ends, by B3LYP-D4 in C-PCM water, in PySCF, 4 runs (20 atoms): 406 to 573 s each on 8 vCPUs (AMD EPYC, Intel Xeon).", "relaxation of the lowest candidates by B3LYP-D4 in C-PCM water, in PySCF, 3 runs (20 atoms): 207 to 319 s each on 8 vCPUs (AMD EPYC, Intel Xeon).", "vibrations by B3LYP-D4 in C-PCM water, in PySCF, 5 runs (20 atoms): 392 to 590 s each on 16 vCPUs (AMD EPYC, Intel Xeon).", "def2-TZVPD single points in PySCF, in four functionals in SMD water, and in ωB97M-V also in C-PCM and a vacuum, 12 runs (3 to 20 atoms): 18 to 611 s each on 4 vCPUs (AMD EPYC, Intel Xeon).", "search by a learned potential (OrbMol-v2) plus a model of solvation, 4 runs (3 to 9 atoms): 10 to 172 s each on 4 vCPUs (AMD EPYC).", "relaxation of the lowest candidates by B3LYP-D4 in C-PCM water, in PySCF, 5 runs (3 to 12 atoms): 17 to 139 s each on 4 vCPUs (AMD EPYC).", "vibrations by B3LYP-D4 in C-PCM water, in PySCF, 5 runs (3 to 12 atoms): 7 to 170 s each on 4 vCPUs (AMD EPYC)."]}